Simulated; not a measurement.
{"formula": "SrMgAl2", "space_group": "Cmcm", "property": "relaxed structure and formation energy", "method": {"name": "r²SCAN", "program": "dft", "known_error": "On alloys and other crystals with few anions or none in our tests, it missed measured formation enthalpies by 0.05 eV per atom and volumes by 1.5% on average. Its competing phases and elements may have used any of our builds. Put on one zero, their energies agreed within 0.13 meV per atom in nine of ten, but about one magnetic run in fifty ended in another state."}, "notes": ["A learned potential took the relaxation's first steps, and DFT finished it. No distortion of lower symmetry was looked for, except any that an order of spins or orbitals brings, so the crystal may be unstable against one.", "The hull is built from a list of measured and predicted phases of these elements, in the same method. Most of those were relaxed by a learned potential and then loosely by DFT, which in a few left the potential's cell as it was.", "The states at the Fermi level are averaged over about 0.1 eV.", "The formation energy is relative to fcc Sr (ferromagnetic in r²SCAN, unlike the real metal; the moments lower that metal by about 8 meV per Sr atom), hcp Mg and fcc Al.", "Our list of phases has no other structure of this formula, so none was compared."], "structure": {"cell": {"a": 5.019, "b": 11.276, "c": 7.071}, "sites": [["Sr", "4c", 0, 0.1006, 0.25], ["Mg", "4c", 0, 0.7964, 0.25], ["Al", "8f", 0, 0.3885, 0.0622]], "relaxed_in": "r²SCAN", "before_relaxation": {"source": "a calculated one from the Alexandria database", "space_group": "Cmcm", "cell": {"a": 5.024, "b": 11.256, "c": 7.086}, "sites": [["Sr", "4c", 0, 0.0996, 0.25], ["Mg", "4c", 0, 0.7966, 0.25], ["Al", "8f", 0, 0.3878, 0.0613]]}}, "values": {"formation_energy_eV_per_atom": -0.153, "energy_above_hull_meV_per_atom": 74, "cohesive_energy_eV_per_atom": 2.83, "band_gap_eV": 0.0, "states_at_fermi_level_per_eV_per_atom": 0.39, "unenhanced_sommerfeld_coefficient_mJ_per_K2_per_mol_of_atoms": 0.92, "density_g_per_cm3": 2.75, "volume_Å3_per_atom": 25.02, "magnetic_order": "none", "dimensions_of_bonding": 3, "is_polar": false, "nearest_neighbours_Å": {"Al–Al": 2.66, "Mg–Al": 3.02, "Sr–Mg": 3.34}, "neighbours": {"Sr": "5 Mg (2 at 3.34, 1 at 3.43 and 2 at 3.72 Å) and 10 Al (4 at 3.34, 2 at 3.51 and 4 at 3.71 Å)", "Mg": "6 Al (4 at 3.02 and 2 at 3.04 Å) and 5 Sr (2 at 3.34, 1 at 3.43 and 2 at 3.72 Å)", "Al": "2 Al at 2.66 Å (109° apart), 3 Mg (2 at 3.02 and 1 at 3.04 Å) and 5 Sr (2 at 3.34, 1 at 3.51 and 2 at 3.71 Å)"}, "lowest_mixture_of_other_formulas": [{"formula": "SrAl2", "space_group": "Imma", "share_of_atoms": 0.536, "formation_energy_eV_per_atom": -0.3, "structure_is_from": "the Materials Project"}, {"formula": "SrMgAl3", "space_group": "I-4m2", "share_of_atoms": 0.238, "formation_energy_eV_per_atom": -0.228, "structure_is_by_analogy": true}, {"formula": "Sr2Mg17", "space_group": "P6_3/mmc", "share_of_atoms": 0.226, "formation_energy_eV_per_atom": -0.053, "structure_is_from": "the Materials Project"}], "energy_above_that_mixture_meV_per_atom": 74}, "notes_on_the_results": {"notes": ["No moments survive from a start with parallel spins."]}, "run_times": {"relaxation_and_ground_state": ["The learned potential PET-MAD, first guess at the structure, which DFT may not use (8 atoms): 12 s on 4 vCPUs (AMD EPYC).", "r²SCAN single point, 4 runs (8 atoms): from 7 s (192 k-points, light settings) to 18 s (48 k-points, spin-polarised) on 4 vCPUs (AMD EPYC), summing to 49 s.", "r²SCAN relaxation (8 atoms, 192 k-points, 5 steps): 7 s on 16 vCPUs (AMD EPYC).", "r²SCAN single point with band energies (8 atoms, 240 k-points, bands at 208 k-points): 8 s on 16 vCPUs (AMD EPYC).", "Together these used 8.1 vCPU-minutes."]}}